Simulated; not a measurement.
{"formula": "Mn3Al2B2", "space_group": "Cmmm", "property": "magnetic moments under pressure", "method": {"name": "r²SCAN, from cells of slightly less and more volume with the shape and atoms relaxed, at 0 K", "program": "dft", "known_error": "In our tests of r²SCAN on three strongly magnetic metals, the net moment's fall with pressure was within 12% of the measured one in two of them, but three times too small in YFe₂, and in 29 crystals whose d ln m/d ln V was 1 or more, another meta-GGA found no magnetic order in half, and typically differed by a factor of two in the rest."}, "notes": ["r²SCAN can give V, Cr or Mn moments that are too large, or that the real metal lacks, and may then make it far too soft. In one test, on ten metals in which a third or more of the atoms were of those elements and had at least 1 μB, three bulk moduli were 24 to 43% below the measured ones, and the rest within 18%.", "The remaining notes are on the crystal's structure and ground state.", "r²SCAN can give a metal moments that are too large, or that the real one lacks, and can choose the wrong order."], "values": {"log_moment_slope_with_log_volume": 1.41, "hydrostatic_bulk_modulus_GPa": 113}, "structure": {"cell": {"a": 2.958, "b": 16.935, "c": 3.052}, "sites": [["Mn", "2a", 0, 0, 0], ["Mn", "4i", 0, 0.1805, 0], ["Al", "4j", 0, 0.413, 0.5], ["B", "4j", 0, 0.2774, 0.5]], "relaxed_in": "r²SCAN", "starting_structure": "a calculated one from the Alexandria database"}, "ground_state": {"method": "r²SCAN", "program": "dft", "energy_above_hull_meV_per_atom": 33, "magnetic_order": "antiferromagnetic"}, "notes_on_the_results": {"notes": ["With 2% less and more volume (steps of 0.02 in ln V), and the shape and atoms relaxed, in the same magnetic order, the pressure changes by +2.36 and −2.18 GPa, which is a bulk modulus of 113 GPa. Each 1% of volume changes a by 0.17%, b by 0.30% and c by 0.53%.", "The integral of the spin density's size, which is 1.38 μB per atom, changes by −2.90% when squeezed and by +2.74% when stretched, so d ln m/d ln V is 1.41."]}, "run_times": {"this_property": ["r²SCAN relaxation in a fixed cell, 8 runs (14 atoms, 640 k-points, spin-polarised): from 12 s (1 step) to 36 s (4 steps) on 16 vCPUs (AMD EPYC), summing to 2.9 min."]}}